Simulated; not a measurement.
{"formula": "YMn7O12", "space_group": "Im-3", "property": "Bader charges", "method": {"name": "r²SCAN+U (U = 1.7 eV on Mn), with Bader's analysis of the density", "program": "our DFT code", "known_error": "In our tests on over 100 crystals, our DFT code's and VASP's mean charges of an element differed by 0.01 e in the median, and by about 0.3 e at most, in perchlorates, where our DFT code's match a calculation with all the electrons."}, "notes": ["Sites are numbered by element in the order of the structure's list, and are given only where an element's atoms differ by 0.05 e or more.", "A Bader charge is not an oxidation state: in a salt it's usually smaller, and in an alloy it also counts how the atoms share the space.", "Our own script averages the atoms' charges, and gives any maximum of the density on a bond between two like atoms of a non-metal or metalloid to those atoms.", "Electrons between the atoms, as in an electride, count as an atom's unless the density has a maximum there.", "The remaining notes are on the crystal's structure and ground state.", "r²SCAN+U can choose the wrong magnetic order, or give one to a crystal that really has none."], "caution": "The crystal's structure or ground state is in some doubt; see the notes after the results.", "structure": {"cell": {"a": 7.433}, "sites": [["Y", "2a", 0, 0, 0], ["Mn", "6b", 0, 0.5, 0.5], ["Mn", "8c", 0.25, 0.25, 0.25], ["O", "24g", 0, 0.1734, 0.3047]], "relaxed_in": "r²SCAN+U (U = 1.7 eV on Mn)", "starting_structure": "a calculated one from the Open Quantum Materials Database"}, "values": {"mean_charges_e": {"Y": 2.28, "Mn": 1.81, "O": -1.24}, "charges_of_unlike_sites_e": {"Mn1": 1.78, "Mn2": 1.83}, "mean_basin_volumes_Å3": {"Y": 12.3, "Mn": 8.1, "O": 11.3}}, "ground_state": {"method": "r²SCAN+U", "program": "our DFT code", "energy_above_hull_meV_per_atom": 48, "magnetic_order": "ferromagnetic", "kind_of_order_is_decided_in_this_method": false}, "notes_on_the_results": {"notes": ["The remaining notes are on the crystal's structure and ground state.", "The Mn ions lie on a symmetry axis and, by a rough count from the net moment, may have their d level partly filled, and no run started from a Jahn–Teller distortion that alternates from ion to ion. So r²SCAN+U could have missed a gap that needs such a distortion, or an order of the orbitals or charges.", "The crystal comes out as a metal with its U, which suits insulators: a U favours moments, and an order of charges or orbitals that would open a gap can be missed."]}, "run_times": {"this_property": ["Our DFT code, r²SCAN+U single point with Bader charges (20 atoms, 8×8×8 k-mesh, spin-polarised): 17 s on 16 vCPUs (AMD EPYC)."]}}